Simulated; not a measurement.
{"formula": "Fe2SnBr6Cl2", "space_group": "P-3", "property": "refractive index and optical absorption", "method": {"name": "r²SCAN+U+rVV10 by independent particles, moved to HSE06's gap, without excitons, local fields, phonons or spin–orbit coupling", "program": "dft", "known_error": "We have no test on magnets, and in our tests on 54 other crystals with direct gaps over 1.2 eV, it missed the refractive index measured below the gap by 3% on average."}, "notes": ["In a magnet one shift for all transitions is crude, and those within an ion's own shell, which colour many such crystals, are missing. Local fields would lower the index and the absorption most for light polarised perpendicular to its layers. In our tests on four layered semiconductors, that index less the one within the layers was 0.2 to 0.6 too high, so a large birefringence may be half the real one, and a small one many times too small or of the wrong sign.", "Spin–orbit coupling, which is left out, narrows the band gap by an estimated 0.08 eV, and may move the onsets by as much.", "The onsets share the error of HSE06's gap. In our tests on 44 magnetic insulators of 3d metals, HSE06 missed the measured gap, mostly an edge of absorption, by 0.7 eV on average, and was usually too wide.", "Coordinates of k are in the reciprocal axes of the conventional cell.", "The remaining notes are on the crystal's structure and ground state.", "In our tests on five chlorides and bromides, the gap in r²SCAN with a U was up to 1.5 eV too narrow.", "r²SCAN+U+rVV10 can choose the wrong magnetic order, or give one to a crystal that really has none."], "structure": {"cell": {"a": 6.802, "c": 9.441}, "sites": [["Fe", "2d", "1/3", "2/3", 0.2691], ["Sn", "1a", 0, 0, 0], ["Br", "6g", -0.0061, 0.3485, 0.1821], ["Cl", "2d", "1/3", "2/3", 0.4959]], "relaxed_in": "r²SCAN+U+rVV10 (U = 2.5 eV on Fe)", "starting_structure": "a calculated one from the Alexandria database"}, "values": {"refractive_index_at_long_wavelengths": 2.07, "electronic_permittivity": 4.31, "refractive_index_at_589_nm": 2.58, "refractive_index_at_589_nm_by_polarisation": {"across c": 2.65, "along c": 2.44}, "birefringence_at_long_wavelengths": 0.002, "birefringence_at_589_nm": 0.201, "abbe_number": null, "onset_of_direct_absorption_at_1_per_μm_eV": 2.26, "onset_above_band_gap_eV": 0.14, "onset_of_direct_absorption_at_10_per_μm_eV": 2.26, "direct_absorption_at_589_nm_per_μm": 0, "efficiency_of_an_ideal_solar_cell_0.5_μm_thick_by_direct_absorption_percent": 13.2}, "ground_state": {"method": "r²SCAN+U+rVV10", "program": "dft", "energy_above_hull_meV_per_atom": 173, "magnetic_order": "antiferromagnetic"}, "notes_on_the_results": {"notes": ["Every transition is moved up by 0.63 eV, which makes the least direct gap 2.26 eV, as in HSE06. The band gap in HSE06 is 2.12 eV, and without phonons nothing is absorbed between the two.", "The transition across r²SCAN+U+rVV10's least direct gap, at a point near k = (0.43, −0.17, 0.33), is weak: its Kane energy 2|p|²/m is 0.22 eV, as a mean over polarisations (0.33 across c and 0.01 along c). The first transition at that point whose mean Kane energy is 1 eV or more lies 2.64 eV higher. But absorption is strong just above that gap, so the transition across the least direct gap doesn't describe the edge.", "Up to 9 eV, the mean ε₂, smoothed by 0.1 eV, has 5 peaks, of which the lowest in energy and the most prominent are 4.9 at 2.4 eV, 3.8 at 3.6 eV, 6.0 at 5.0 eV and 3.8 at 6.5 eV.", "The mean index doesn't rise from 656 nm to 486, where it is 2.35 and 2.00, so it has no Abbe number.", "Sunlight (AM1.5G) offers 12.1 mA/cm² above the band gap of 2.12 eV, of which a film 500 nm thick on a mirror, with no reflection at its front, absorbs 7.9 by direct transitions. With only the radiative loss of a perfect absorber with that gap, a film's efficiency would be 13.2%."]}, "run_times": {"this_property": ["HSE06 single point with band energies (11 atoms, 18 k-points, bands at 5 k-points, spin-polarised): 64 s on 16 vCPUs (Intel Xeon).", "r²SCAN+U+rVV10 single point with independent-particle optics (11 atoms, 150 k-points, 75-point k-mesh for the optics, 126 bands, k·p interpolation between the k-points, spin-polarised): 42 s on 16 vCPUs (AMD EPYC).", "r²SCAN+U+rVV10 single point with independent-particle optics (11 atoms, 150 k-points, 1 k-point for the optics, 33 empty bands, spin-polarised): 62 s on 16 vCPUs (Intel Xeon).", "Together these used 45 vCPU-minutes."]}}